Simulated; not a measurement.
{"formula": "KY(SeO4)2", "space_group": "C2/m", "property": "orbital make-up of the electronic states", "method": {"name": "r²SCAN, with Löwdin's projections of the states", "program": "our DFT code", "known_error": "In our tests on 61 crystals, our DFT code and VASP agreed within 0.05 eV on a centre and 1 point on a share nine times in ten, but another choice of orbitals often changes a share by 10 to 60% of itself, and typically moves a centre by 0.1 eV, or by 0.3 for an early metal's d and 0.7 for a metal's p."}, "notes": ["Our DFT code projects the states on free atoms' orbitals, made orthogonal by Löwdin's method, and our own script averages over energy, so counts and shares are approximate.", "A shell's centre is the mean energy of the middle 80% of its filled states, over all its element's atoms, and its marks are the means around their 10% and 90% points. Its count includes its share of the bonds, so a formally empty shell has one too.", "What a shell has below the lowest energy that is counted, as in the 2s bands of N, O and F, is left out, so its count can be short.", "Energies are from the valence-band top, and states are counted down to −12 eV, or −17 for K 3p. A shell may have gaps between its marks, so its centre is a mean and needn't be a level. Weight in a distant band can pull a mark far out, and the centre too.", "The shares of the highest filled and the lowest empty state are means over any states that are degenerate with them. Those within 0.3 eV can differ, since a flatter band nearby can outweigh that state.", "The d shell of Y is wide enough to take in part of the neighbours' states, so its weight in the filled states can be too high.", "These states are calculated without spin–orbit coupling, which would split Se 4p.", "The remaining notes are on the crystal's structure and ground state.", "The gap in r²SCAN is typically 20 to 30% too narrow, by our tests."], "caution": "Some of these results are doubtful; see the notes after them.", "values": {"filled_shells": {"K 3p": {"electrons_per_atom": 6.0, "centre_eV": -10.48, "lower_mark_eV": -10.5, "upper_mark_eV": -10.4}, "Y 4d": {"electrons_per_atom": 1.1, "centre_eV": -3.08, "lower_mark_eV": -7.2, "upper_mark_eV": -0.9}, "Se 4p": {"electrons_per_atom": 1.4, "centre_eV": -5.09, "lower_mark_eV": -5.6, "upper_mark_eV": -3.4}, "O 2p": {"electrons_per_atom": 4.9, "centre_eV": -1.92, "lower_mark_eV": -5.5, "upper_mark_eV": -0.3}}, "shares_within_0.3_eV_of_the_valence_band_top_percent": {"O 2p": 98, "the rest": 1}, "shares_within_0.3_eV_of_the_conduction_band_bottom_percent": {"O 2p": 29, "Y 4d": 18, "the rest": 52}, "shares_of_the_highest_filled_state_percent": {"O 2p": 98, "the rest": 1}, "shares_of_the_lowest_empty_state_percent": {"O 2p": 25, "Y 4d": 3, "the rest": 72}}, "structure": {"cell": {"a": 8.899, "b": 5.733, "c": 8.191, "beta": 93.12}, "sites": [["K", "2a", 0, 0, 0], ["Y", "2c", 0, 0, 0.5], ["Se", "4i", 0.3708, 0, 0.7247], ["O", "4i", 0.2439, 0, 0.5705], ["O", "4i", 0.3024, 0, 0.9029], ["O", "8j", 0.0232, 0.2661, 0.2984]], "relaxed_in": "r²SCAN", "starting_structure": "a calculated one from the Alexandria database"}, "ground_state": {"method": "r²SCAN", "program": "our DFT code", "energy_above_hull_meV_per_atom": 16, "magnetic_order": "none"}, "notes_on_the_results": {"notes": ["The highest energy at which K 3p holds most of the states is −10.42 eV, and the next band begins 0.95 eV above that.", "The rest of the states lies in shells that aren't named, such as most elements' outer s, or in no orbital, as between the atoms. At the conduction-band bottom it is so large that the named shells are a poor description. Most metals' empty p shells aren't projected on, so their neighbours' counts and shares take in part of that weight.", "The remaining notes are on the crystal's structure and ground state.", "The crystal lies 16 meV per atom above another structure of this formula, one built by analogy with a form of KNdS₂O₈, in space group P-1."]}, "run_times": {"this_property": ["Our DFT code, r²SCAN single point with density of states (12 atoms, 75 k-points, 1,008-point k-mesh for the density of states): 13 s on 16 vCPUs (AMD EPYC)."]}}